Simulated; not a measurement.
{"formula": "ScMnGa", "space_group": "Imma", "property": "plasma frequency and Fermi velocity", "method": {"name": "r²SCAN", "program": "The DFT code and BoltzTraP2 26.3.1", "known_error": "In our tests on 28 metals, its plasma frequencies missed the measured ones by 13% in the median and were mostly too high, most of all in the magnets Fe and FeSn, at 1.7 and 2.6 times the measured."}, "notes": ["BoltzTraP2 interpolated the bands from 1550 irreducible k-points. The sums over the Fermi surface are at 300 K, without spin–orbit coupling. The plasma frequency is Drude's, unscreened. All electrons are taken to have one mean free path λ, which isn't calculated. Correlations that make electrons heavier are left out.", "These are the figures of the magnetic order that is given, and can change much with that order.", "The remaining notes are on the crystal's structure and ground state.", "r²SCAN can give a metal moments that are too large, or that the real one lacks, and can choose the wrong order.", "r²SCAN's large moments on Mn made several metals' volumes over 5% too large in our tests."], "caution": "The crystal's structure or ground state is in some doubt; see the notes after the results.", "structure": {"cell": {"a": 5.162, "b": 5.383, "c": 7.402}, "sites": [["Sc", "4e", 0, 0.25, 0.6227], ["Mn", "4c", 0.25, 0.25, 0.25], ["Ga", "4a", 0, 0, 0]], "relaxed_in": "r²SCAN", "starting_structure": "a calculated one from the Alexandria database"}, "values": {"plasma_frequency_eV": 3.74, "rms_fermi_velocity_1e5_m_per_s": 3.73, "resistivity_times_mean_free_path_1e-16_ohm_m2": 14.4, "lowest_plasma_frequency_eV": 3.51, "highest_plasma_frequency_eV": 4.02, "resistivity_times_mean_free_path_along_best_axis_1e-16_ohm_m2": 13.6, "resistivity_times_mean_free_path_along_worst_axis_1e-16_ohm_m2": 16.0}, "ground_state": {"method": "r²SCAN", "program": "dft", "energy_above_hull_meV_per_atom": 35, "magnetic_order": "antiferromagnetic"}, "notes_on_the_results": {"notes": ["The plasma frequency is 4.02 eV along c, 3.67 along b and 3.51 along a, with a root mean square of 3.74. On their own k-mesh, these sums have 0.66 states per eV and atom at the Fermi level.", "The resistivity times λ is 13.6 × 10⁻¹⁶ Ω m² along b, 13.9 along c and 16.0 along a, with a harmonic mean of 14.4.", "The remaining notes are on the crystal's structure and ground state.", "The crystal lies 35 meV per atom above another structure of this formula, one from our own calculations in space group P-62m."]}, "run_times": {"this_property": ["r²SCAN single point with band energies, 6 runs (6 atoms, 10×10×10 k-mesh, spin-polarised): from 21 s (bands at 205 k-points) to 28 s (bands at 775 k-points) on 16 vCPUs (AMD EPYC), summing to 2.5 min.", "BoltzTraP2, band interpolation and Boltzmann transport, 3 runs (6 atoms, 10 bands): from 6 s (205 irreducible k-points) to 14 s (1,550 irreducible k-points) on 4 vCPUs (Intel Xeon), summing to 27 s.", "Together these used 42 vCPU-minutes."]}}